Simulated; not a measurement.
{"formula": "BeCdSn2P4", "space_group": "I-4", "property": "surface energy and band edges", "of": {"face": "(1 2 1)", "terminations": ["Sn, with P at 0.41 Å beneath it as cut", "P, with Sn at 0.46 Å beneath it as cut"]}, "method": {"name": "r²SCAN on a slab, with HSE06 for the band edges that are marked so", "program": "dft", "known_error": "We haven't tested such a face's values against measurement."}, "notes": ["The slab's two sides differ, so its energy and stress are their means, and any pair of numbers is in the order of the terminations.", "The slab is bare and stoichiometric. A learned potential (PET-OMat) chose its cut and starting positions, from which r²SCAN relaxed it, with its middle held. A reconstruction may have been missed.", "The values leave out spin–orbit coupling.", "The remaining notes are on the crystal's structure and ground state.", "The gap in r²SCAN is typically 20 to 30% too narrow, by our tests."], "caution": "Some of these results are doubtful; see the notes after them.", "values": {"mean_surface_energy_J_per_m2": 0.78, "ionisation_energy_eV": null, "electron_affinity_eV": null, "mean_tensile_surface_stress_averaged_over_directions_N_per_m": 0.4, "outer_atoms_move_out_from_slab_middle_A": [{"Sn": -0.16}, {"P": -0.36}]}, "structure": {"cell": {"a": 5.638, "c": 11.347}, "sites": [["Be", "2a", 0, 0, 0], ["Cd", "2c", 0, 0.5, 0.25], ["Sn", "2b", 0, 0, 0.5], ["Sn", "2d", 0, 0.5, 0.75], ["P", "8g", 0.2232, 0.2279, 0.8858]], "relaxed_in": "r²SCAN", "starting_structure": "a calculated one from the Open Quantum Materials Database", "slab": {"atoms": 64, "thickness_A": 19.7, "surface_cell": {"a": 6.93, "b": 10.57, "gamma": 90.3}}}, "ground_state": {"method": "r²SCAN", "program": "dft", "energy_above_hull_meV_per_atom": 28, "magnetic_order": "none"}, "notes_on_the_results": {"notes": ["Once relaxed, the slab seems to have an electric field inside, which tilts its levels from one face to the other. So its levels are unreliable, and aren't given as values.", "Relaxing forms new P–P bonds of 2.21 Å.", "It moves P atoms by up to 1.2 Å, so the values are of a face that has rearranged, and may no longer end as it was cut.", "The slab has a gap of at most 0.2 eV, because its faces have states of their own or charge passes between them. Moments or a larger reconstruction could widen the gap and lower the energy.", "The cut breaks 4.1 Cd–P (2.54 Å), 4.1 Sn–P (2.51 to 2.54 Å) and 2.7 Be–P (2.22 Å) bonds per nm², for the two new faces together.", "Another cut of this face gives 0.82 J/m², as the mean of its two sides."]}, "run_times": {"this_property": ["The learned potential PET-OMat, first guess at the structure, which DFT may not use (8 atoms): 6 s on 4 vCPUs (AMD EPYC).", "The learned potential PET-OMat, screening and relaxations of candidate slabs, 3 runs (at most 128 atoms): from 72 s (1 face) to 3.9 min (14 faces) on 16 vCPUs, summing to 6.7 min.", "r²SCAN single point, 26 runs: from 9 s (40 atoms, 6 k-points, cell with vacuum) to 12 min (128 atoms, 24 k-points, cell with vacuum) on 16 vCPUs, summing to 61 min.", "r²SCAN single point, 6 runs: from 13 s (8 atoms, 60 k-points) to 39 s (16 atoms, 40 k-points) on 4 vCPUs (Intel Xeon), summing to 2.3 min.", "r²SCAN relaxation in a fixed cell (40 atoms, 6 k-points, cell with vacuum, 6 steps): 91 s on 4 vCPUs (Intel Xeon 6975P-C).", "r²SCAN relaxation in a fixed cell (80 atoms, 4 k-points, cell with vacuum, 12 steps): 9 s on one H100 GPU.", "r²SCAN single point, 4 runs: from 29 s (8 atoms, 210 k-points) to 1.7 min (40 atoms, 15 k-points, cell with vacuum) on 4 vCPUs, summing to 3.8 min.", "r²SCAN single point (80 atoms, 9 k-points, cell with vacuum): 6 s on one H100 GPU.", "r²SCAN relaxation in a fixed cell, 7 runs (cell with vacuum): from 36 s (64 atoms, 8 k-points, 7 steps) to 2.9 min (64 atoms, 12 k-points, 7 steps) on 16 vCPUs, summing to 12 min.", "r²SCAN single point with band energies, 3 runs (cell with vacuum): from 67 s (64 atoms, 15 k-points, bands at 17 k-points) to 10 min (128 atoms, 9 k-points, bands at 14 k-points) on 16 vCPUs, summing to 16 min.", "r²SCAN single point with band energies, 2 runs (8 atoms, bands at 1 k-point): 9 s (75 k-points) and 14 s (4×4×4 k-mesh) on 4 vCPUs (Intel Xeon).", "HSE06 single point with band energies (8 atoms, 75 k-points, bands at 3 k-points): 23 s on 16 vCPUs (AMD EPYC).", "HSE06 single point, 4 runs (cell with vacuum): from 2.3 min (48 atoms, 8 k-points) to 9.0 min (80 atoms, 4 k-points) on 16 vCPUs, summing to 18 min.", "Together these used 31 vCPU-hours and 14 s of an H100.", "These runs were for 6 cuts of its faces together."]}}